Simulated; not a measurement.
{"step": "CH3C(C)CHC(CH)CH3* → CH3C(CH)CHC(C)CH2* + H*", "face": "Ru(10-15)", "about": "Part of a network of reactions for the thermal atomic layer deposition of Ru on itself. The slab was cut from the crystal at rev-vdW-DF2's lattice (a = 2.711, c = 4.276 Å), and is 7.2 Å thick, with its lowest 50% of atoms held. It has narrow (0001) terraces, between steps of both close-packed sorts. In rev-vdW-DF2's tests of this slab with Cl, CO and an adatom, a finer k-mesh than the energies' moved an energy of adsorption by up to 0.01 eV (0.6%), a wider cell (where the site was the same) by 0.01 eV (0.6%), and more held layers by 0.13 eV (7.0%), where the percentages are of those energies' mean size.", "method": "Plane-wave PAW DFT in our DFT code. rev-vdW-DF2 made the structures and vibrations, from starts that learned potentials proposed, and r²SCAN+rVV10, optB88-vdW and RPBE are single points on those structures. optB88-vdW is close kin to rev-vdW-DF2, so their agreement shows little, and RPBE has no dispersion, so it binds large fragments too weakly. A star marks what is adsorbed. Each fragment is alone in its cell on a clean face, where a film that grows is crowded and rough. Energies are electronic, with no zero-point energy unless they say so. The slab is Ru80, with its lowest 40 atoms held, in a cell of 1.35 nm² by 25 Å, with a dipole correction. Its k-mesh is 2×2 shifted for structures and 3×3 for energies, which are extrapolated from a Gaussian smearing of 0.2 eV. Each energy had a search for lower electronic states. rev-vdW-DF2's also tested for a magnet, and the other methods have spin only where it found one. Wavenumbers are with the slab held still, so by the reduced mass the stretch of a bond to one of its atoms is too low, by up to about half where that atom is much the lighter. Reactants and products are each at their lowest found, and apart, from runs that aren't among those timed here. Atoms count as bonded within 1.22 times the sum of their covalent radii plus 0.1 Å, and hollows of different stacking aren't told apart.", "search": "The learned potential PET-MAD began 18 scans and 40 guesses with the bonds half made, and refined the lowest, which it also tried at 24 other places. Another learned potential climbed from 32 copies of the lowest tops. DFT tried 2 of the lowest paths, and a lower one may exist. Moves between sites and conformers are taken to be faster than the step. One calculator jumped between all these structures, which is the likely cause of any warning on its trajectory's energy.", "known_errors": ["Against 15 barriers of small molecules on Ru, Rh, Ir and NiAl, derived from measurements (three are those of functionals that match molecular beams, one of them RPBE), the mean absolute error was 0.41 eV (46% of the mean size) in rev-vdW-DF2, 0.50 (55%) in r²SCAN+rVV10, 0.35 (39%) in optB88-vdW and 0.16 (18%) in RPBE. On average rev-vdW-DF2 put the 7 from the gas 0.56 eV (77%) too low, the 5 splittings on the surface 0.29 eV (31%) too low and the 3 recombinations 0.28 eV (22%) too high. In rev-vdW-DF2, 29 differences between them of over 0.2 eV (0.87 on average) were 58% off, and 86% had the right sign. So rev-vdW-DF2 missed our pass mark (0.2 eV and 25%, with differences under 50% off and 85% right in sign). RPBE met it. Trends between faces are barely tested. No measured case had a halogen, a precursor or a large ligand, or was on Mo or a silicide.", "A random 162 steps were searched again on PET-MAD alone, about three times as hard and from another seed. In rev-vdW-DF2 its top was over 0.1 eV lower (about 14% of a typical barrier) in 24, and that much higher in 11. Only 10 of the lower ones were converged saddles that lead to the products, and those were at most 0.5 eV lower.", "As a test of the program alone, VASP made r²SCAN+rVV10 single points on the same structures for 1099 steps of smaller fragments without spin. Its barriers differed from our DFT code's by a mean 0.004 eV (0.6% of their mean size), and by at most 0.03."], "outcome": "The top is a saddle that was converged on DFT's forces, with a negative curvature along its mode. DFT relaxations from its two sides gave the structures before and after it. Those could stop at 0.05 eV/Å, so either may be a shelf and no true minimum.", "top_above_the_reactants_eV": {"rev-vdW-DF2": 0.08, "r²SCAN+rVV10": 0.08, "optB88-vdW": 0.12, "RPBE": 0.12, "range": "0.04 eV, of values near zero (0.04 eV without RPBE)"}, "reaction_energy_eV": {"rev-vdW-DF2": -0.34, "r²SCAN+rVV10": -0.32, "optB88-vdW": -0.48, "RPBE": -0.63, "range": "0.31 eV, 70% of their mean size (0.16 eV without RPBE)", "signs": "agree"}, "rates": {"about": "By transition-state theory, at kT/h over the highest in free energy of the top and the two sides, with no tunnelling, diffusion or count of equivalent paths. Where two fragments meet, a constant is per site, and is to be multiplied by both coverages. The adsorbate's atoms vibrate harmonically on a rigid slab, with imaginary modes and those under 50 cm⁻¹ raised to that, which understates the entropy of what is loosely bound.", "°C": [200, 300, 400], "forward": {"rev-vdW-DF2_zero_point_change_to_the_top_eV": -0.09, "rev-vdW-DF2_prefactor_over_the_top_at_300_°C_per_s": "4.1e+12", "log10_rate_constant_per_s": {"rev-vdW-DF2": [12.6, 12.7, 12.7], "r²SCAN+rVV10": [12.6, 12.7, 12.7], "optB88-vdW": [12.2, 12.3, 12.4], "RPBE": [12.2, 12.3, 12.4], "range": [0.4, 0.4, 0.3], "range_without_RPBE": [0.4, 0.4, 0.3]}}, "backward": {"rev-vdW-DF2_zero_point_change_to_the_top_eV": -0.1, "rev-vdW-DF2_prefactor_over_the_top_at_300_°C_per_s": "4.0e+12", "log10_rate_constant_per_s": {"rev-vdW-DF2": [9.1, 9.7, 10.2], "r²SCAN+rVV10": [9.3, 9.9, 10.3], "optB88-vdW": [7.2, 8.2, 8.9], "RPBE": [5.6, 6.8, 7.7], "range": [3.7, 3.1, 2.6], "range_without_RPBE": [2.1, 1.7, 1.4]}}}, "in_rev-vdW-DF2": {"apart": {"CH3C(C)CHC(CH)CH3*": "C to 3 Ru (×2); C to 2 Ru (×2); C to 1 Ru (×3); H to 1 Ru (×3)", "CH3C(CH)CHC(C)CH2*": "C to 3 Ru (×2); C to 1 Ru (×4)", "H*": "H to 2 Ru"}, "along_the_path": {"before": {"eV_against_the_top_on_the_structures_mesh": -0.09, "parting_C3–H6_Å": 1.17, "bonded": "C to 3 Ru (×2); C to 2 Ru (×2); C to 1 Ru (×3); H to 1 Ru (×3)"}, "top": {"eV_against_the_top_on_the_structures_mesh": 0.0, "parting_C3–H6_Å": 1.42, "bonded": "C to 3 Ru (×2); C to 1 Ru (×4); H to 1 Ru (×3); C to 2 Ru"}, "after": {"eV_against_the_top_on_the_structures_mesh": -0.56, "parting_C3–H6_Å": 2.83, "bonded": "C to 3 Ru (×2); C to 2 Ru (×2); C to 1 Ru (×3); H to 3 Ru; H to 1 Ru (×2)"}}, "at_the_top": {"bonds_to_the_slab_Å": {"C1–Ru(s)": [2.03, 2.04, 2.04], "C2–Ru(s)": [2.41], "C3–Ru(s)": [2.3], "H6–Ru(s)": [1.75], "C7–Ru(s)": [2.13], "C9–Ru(s)": [2.35, 2.46], "C10–Ru(s)": [2.08, 2.09, 2.2], "H11–Ru(s)": [1.82], "C12–Ru(s)": [2.52], "H15–Ru(s)": [1.96]}, "own_bonds_Å": {"C1–C2": 1.46, "C2–C3": 1.48, "C2–C7": 1.46, "C7–C9": 1.46, "C9–C10": 1.49, "C10–H11": 1.22, "C9–C12": 1.51, "C12–H15": 1.16}, "bader_charge_e": -1.2, "bader_charges_e": {"C1": -0.48, "C2": -0.07, "C3": -0.11, "C7": -0.14, "C9": -0.1, "C10": -0.41, "C12": -0.03}, "work_function_eV": {"clean": 4.87, "with_it": 4.17}, "d_band_centre_of_the_bonded_atoms_when_clean_eV": -1.45, "largest_move_of_a_slab_atom_Å": 0.15, "wavenumbers_cm-1": "798i 132 171 191 221 263 300 348 361 375 412 439 450 487 511 546 582 612 662 785 855 890 926 947 1025 1073 1100 1120 1164 1208 1271 1310 1343 1384 1394 1416 1504 1670 1826 2309 2937 2971 3027 3033 3050", "structure_Å": "C1 0.00 0.00 -0.02; C2 0.93 0.12 1.10; C3 1.36 -1.11 1.80; H4 0.55 -1.85 1.89; H5 1.88 -0.94 2.75; H6 2.18 -2.10 1.21; C7 1.32 1.43 1.62; H8 1.87 1.42 2.57; C9 0.84 2.72 1.15; C10 -0.22 2.80 0.12; H11 -1.24 2.76 0.79; C12 1.00 3.89 2.10; H13 0.01 4.27 2.41; H14 1.60 3.64 2.98; H15 1.47 4.87 1.68; Ru(s) 0.17 1.46 -1.44; Ru(s) 0.46 -1.30 -1.51; Ru(s) -1.95 -0.18 -0.62; Ru(s) 2.70 -1.02 -0.06; Ru(s) 2.53 1.68 -0.11; Ru(s) 2.14 4.39 -0.09; Ru(s) -0.14 4.16 -1.45; Ru(s) -2.25 2.56 -0.71"}}, "run_times": ["a search for a fragment's poses with the learned potential PET-MAD (95 atoms): 891 s on 16 vCPUs (AMD EPYC).", "a search for a step's saddles with the learned potential PET-MAD (95 atoms): 2,206 s on 16 vCPUs (AMD EPYC).", "rev-vdW-DF2 search for a saddle and its ends in our DFT code, with the learned potential PET-MAD choosing the steps (95 atoms): 1,292 s on 16 vCPUs (Intel Xeon).", "rev-vdW-DF2 relaxation of a slab in our DFT code (80 atoms): 45 s on 16 vCPUs (AMD EPYC).", "rev-vdW-DF2 single point on a slab in our DFT code, with a search for lower electronic states, 3 runs (80 to 95 atoms): 31 to 765 s each on 16 vCPUs (AMD EPYC, Intel Xeon).", "r²SCAN+rVV10 single point on a slab in our DFT code, with a search for lower electronic states, 2 runs (80 to 95 atoms): 170 to 218 s each on 16 vCPUs (AMD EPYC).", "optB88-vdW single point on a slab in our DFT code, with a search for lower electronic states, 2 runs (80 to 95 atoms): 45 to 79 s each on 16 vCPUs (AMD EPYC).", "RPBE single point on a slab in our DFT code, with a search for lower electronic states, 2 runs (80 to 95 atoms): 39 to 138 s each on 16 vCPUs (AMD EPYC, Intel Xeon).", "searches for saddles and their ends with a learned potential, and not DFT (95 atoms): 34 s on one shared H100.", "rev-vdW-DF2 force constants of an adsorbate by finite differences in our DFT code, 3 runs (95 atoms): 799 to 2,185 s each on 16 vCPUs (AMD EPYC, Intel Xeon)."]}